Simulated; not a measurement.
{"formula": "HoCrB4", "space_group": "Pbam", "property": "magnetic ground state among collinear orders", "method": {"name": "r²SCAN", "program": "our DFT code", "known_error": "On metals of V to Ni other than oxides and halides in our tests, it told rightly whether a magnet has a net moment or is an antiferromagnet in 82 of 96, made strong magnets' net moments 14% too large on average, and gave moments to 13 of 22 that have no magnetic order. Its competing phases and elements may have used one too. Put on one zero, their energies agreed within 0.13 meV per atom in nine of ten, but about one magnetic run in fifty ended in another state."}, "notes": ["The moments are spins alone, and a site's is that within a sphere whose radius is about 0.4 of its atom's shortest bond.", "Ho is calculated as trivalent, with its 4f electrons held in the core, so their moment and levels are left out. Its PAW file is pslibrary's, regenerated with an added f projector that was set by agreement with VASP.", "r²SCAN can give a metal moments that are too large, or that the real one lacks, and can choose the wrong order."], "caution": "Some of these results are doubtful; see the notes after them.", "values": {"magnetic_order_without_4f_moments": "antiferromagnetic", "kind_of_order_is_decided_in_this_method": true, "net_moment_without_4f_moments_μB_per_formula_unit": 0.0, "site_moments_without_4f_moments_μB": {"Cr": [1.62, -1.62]}, "list_of_orders": [{"order": "the ground state's order (spins opposed in all of the Cr–Cr pairs at 2.38 Å, none at 3.42 Å, all at 4.81 Å and all at 4.85 Å)", "energy_meV_per_magnetic_atom": -207}, {"order": "spins opposed in all of the Cr–Cr pairs at 2.38 Å, none at 3.42 Å, all at 4.81 Å and none at 4.85 Å", "energy_meV_per_magnetic_atom": -156}, {"order": "spins opposed in all of the Cr–Cr pairs at 2.38 Å, none at 3.42 Å, none at 4.81 Å and half at 4.85 Å", "energy_meV_per_magnetic_atom": -151}, {"order": "spins opposed in half of the Cr–Cr pairs at 2.38 Å, none at 3.42 Å, half at 4.81 Å and half at 4.85 Å (0.4 to 1.5 μB on Cr)", "energy_meV_per_magnetic_atom": -95}, {"order": "parallel spins (0.7 μB on Cr)", "energy_meV_per_magnetic_atom": 0}]}, "structure": {"cell": {"a": 5.92, "b": 11.447, "c": 3.439}, "sites": [["Ho", "4g", 0.1243, 0.1513, 0], ["Cr", "4g", 0.1265, 0.4172, 0], ["B", "4h", 0.0249, 0.6914, 0.5], ["B", "4h", 0.1134, 0.5467, 0.5], ["B", "4h", 0.1371, 0.9678, 0.5], ["B", "4h", 0.2171, 0.8153, 0.5]], "relaxed_in": "r²SCAN", "starting_structure": "a calculated one from the Materials Project"}, "ground_state": {"method": "r²SCAN", "program": "our DFT code", "energy_above_hull_meV_per_atom": 0}, "notes_on_the_results": {"notes": ["By their coarse meshes of k-points, the list's energies can be several meV off.", "Spins are opposed in all of the Cr–Cr pairs at 2.42 Å and in none at 3.44 Å. The spins form alternating (010) layers, 1.9 to 3.8 Å apart.", "This is the lowest state found from 20 collinear starts. The list's distances and energies, per Cr, are from rougher runs with fewer k-points, on the structure relaxed from parallel spins. With the two compared states relaxed and with the full k-points, this state lies 215 meV per Cr below parallel spins. The list leaves out further states, from −51 up."]}}